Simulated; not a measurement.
{"material": "amorphous Sc₀.₇Zr₀.₃O₁.₆₅ on GaN", "family": "amorphous insulators on GaN and silicon carbide", "design": {"channel": "GaN", "host": "Sc", "guest": "Zr", "share": 0.3, "nitrogen": 0}, "what": "one periodic stack of amorphous Sc₀.₇Zr₀.₃O₁.₆₅ and GaN(0001), with two interfaces", "formula": "Ga120Sc28Zr12H18N120O75", "method": "Quenched from the melt with the learned potential PET-MAD, and partly relaxed in r²SCAN with the channel's inner planes held. The barriers use this stack's line-up, HSE06 edges for the channel, and dielectric-dependent PBE0 edges for the vibrating glass. The channel is two mirrored halves, whose backs are capped with hydrogen and face each other across a gap.", "check_against_measurements": {"summary": "Barriers for holes were compared with 18 photoemission values from three groups, mostly of simple oxides on GaN. A change of insulator within one group's values was 0.63 eV off, against 1.03 eV for predicting no change, but among the metal oxides alone it was hardly better than predicting no change. Barriers for electrons failed the same check (1.6 eV off, no better than no change), and oxynitrides, the interface's own dipole and the other properties are unchecked.", "properties": {"barrier for holes": {"bar": "missed, with an error in a change of 0.63 eV, where 0.5 was allowed and predicting no change gives 1.03", "least_change_taken_as_resolved": "0.65 eV"}}, "failed": {"barrier for electrons": "an error in a change of 1.63 eV, against a bar of 0.50 and 1.60 for predicting no change"}}, "known_limit": "Against 12 measured cases on GaN and SiC, ten of this method's conduction edges were within about 0.8 eV, as often high as low. MgO's was about 3 eV too low, and that of an oxide of Al and Ti 1.5 eV too high. So a change in the barrier for electrons between insulators was no better than predicting none.", "caveats": ["By our own rule, a cell is partly crystallised if its cations' strongest Bragg peak is over half a perfect crystal's. Glassy ones have 0.15 to 0.4 of it, and some lie between.", "The hybrid's gaps of these glasses can miss those of real films by about 2 eV either way. Silica's is 9.9 eV against a measured 8.9 (Afanas'ev and Stesmans, 2000), and MgO's barriers on GaN are 2.3 eV for holes and 0.1 for electrons, against a measured 1.2 and 2.8 (Supardan and colleagues, 2019)."], "quench_ps": 13.8, "partly_crystallised": false, "strongest_bragg_peak_of_the_cations": 0.433, "barriers_ev": {"electrons": 1.239, "holes": 1.432}, "r2scan_gap_at_one_k_point_ev": 2.282, "largest_force_left_ev_angstrom": 0.715, "structure_from_learned_potential": {"lattice_angstrom": [[9.567, 5.524, 0.0], [-9.567, 5.524, 0.0], [0.0, 0.0, 44.445]], "sites_fractional": [["Ga", 0.9996, 0.5, 0.6321], ["Ga", 0.1665, 0.8299, 0.6294], ["Ga", 0.9995, 0.9976, 0.6337], ["Ga", 0.172, 0.3317, 0.6332], ["Ga", 0.3316, 0.6619, 0.6326], ["Ga", 0.3336, 0.1601, 0.631], ["Ga", 0.5016, 0.4958, 0.6299], ["Ga", 0.6642, 0.8239, 0.6279], ["Ga", 0.502, 0.9946, 0.6283], ["Ga", 0.6674, 0.327, 0.6319], ["Ga", 0.8289, 0.663, 0.6323], ["Ga", 0.838, 0.1644, 0.6321], ["N", 0.1655, 0.663, 0.6164], ["N", 0.3344, 0.9962, 0.616], ["N", 0.1667, 0.1622, 0.6177], ["N", 0.3341, 0.4968, 0.6172], ["N", 0.4969, 0.8254, 0.6158], ["N", 0.5004, 0.3268, 0.6171], ["N", 0.666, 0.6596, 0.6151], ["N", 0.8343, 0.9958, 0.6171], ["N", 0.672, 0.1646, 0.6164], ["N", 0.8314, 0.4969, 0.6175], ["N", 0.9969, 0.8304, 0.618], ["N", 0.0041, 0.3336, 0.6188], ["Ga", 0.1666, 0.6659, 0.5729], ["Ga", 0.3333, 0.9999, 0.5723], ["Ga", 0.1663, 0.166, 0.5735], ["Ga", 0.333, 0.4997, 0.5733], ["Ga", 0.4988, 0.8316, 0.5723], ["Ga", 0.5003, 0.3324, 0.573], ["Ga", 0.6669, 0.6655, 0.572], ["Ga", 0.8343, 0.0002, 0.5731], ["Ga", 0.6683, 0.1674, 0.5727], ["Ga", 0.8331, 0.4999, 0.5734], ["Ga", 0.9989, 0.8332, 0.5735], ["Ga", 0.001, 0.3339, 0.5738], ["N", 0.0, 0.5, 0.5584], ["N", 0.1667, 0.8333, 0.5584], ["N", 0.0, 0.0, 0.5584], ["N", 0.1667, 0.3333, 0.5584], ["N", 0.3333, 0.6667, 0.5584], ["N", 0.3333, 0.1667, 0.5584], ["N", 0.5, 0.5, 0.5584], ["N", 0.6667, 0.8333, 0.5584], ["N", 0.5, 0.0, 0.5584], ["N", 0.6667, 0.3333, 0.5584], ["N", 0.8333, 0.6667, 0.5584], ["N", 0.8333, 0.1667, 0.5584], ["Ga", 0.0, 0.5, 0.5144], ["Ga", 0.1667, 0.8333, 0.5144], ["Ga", 0.0, 0.0, 0.5144], ["Ga", 0.1667, 0.3333, 0.5144], ["Ga", 0.3333, 0.6667, 0.5144], ["Ga", 0.3333, 0.1667, 0.5144], ["Ga", 0.5, 0.5, 0.5144], ["Ga", 0.6667, 0.8333, 0.5144], ["Ga", 0.5, 0.0, 0.5144], ["Ga", 0.6667, 0.3333, 0.5144], ["Ga", 0.8333, 0.6667, 0.5144], ["Ga", 0.8333, 0.1667, 0.5144], ["N", 0.1667, 0.6667, 0.5], ["N", 0.3333, 1.0, 0.5], ["N", 0.1667, 0.1667, 0.5], ["N", 0.3333, 0.5, 0.5], ["N", 0.5, 0.8333, 0.5], ["N", 0.5, 0.3333, 0.5], ["N", 0.6667, 0.6667, 0.5], ["N", 0.8333, 1.0, 0.5], ["N", 0.6667, 0.1667, 0.5], ["N", 0.8333, 0.5, 0.5], ["N", 0.0, 0.8333, 0.5], ["N", 1.0, 0.3333, 0.5], ["Ga", 0.1667, 0.6667, 0.456], ["Ga", 0.3333, 1.0, 0.456], ["Ga", 0.1667, 0.1667, 0.456], ["Ga", 0.3333, 0.5, 0.456], ["Ga", 0.5, 0.8333, 0.456], ["Ga", 0.5, 0.3333, 0.456], ["Ga", 0.6667, 0.6667, 0.456], ["Ga", 0.8333, 1.0, 0.456], ["Ga", 0.6667, 0.1667, 0.456], ["Ga", 0.8333, 0.5, 0.456], ["Ga", 0.0, 0.8333, 0.456], ["Ga", 1.0, 0.3333, 0.456], ["N", 0.0, 0.5, 0.4416], ["N", 0.1667, 0.8333, 0.4416], ["N", 0.0, 0.0, 0.4416], ["N", 0.1667, 0.3333, 0.4416], ["N", 0.3333, 0.6667, 0.4416], ["N", 0.3333, 0.1667, 0.4416], ["N", 0.5, 0.5, 0.4416], ["N", 0.6667, 0.8333, 0.4416], ["N", 0.5, 0.0, 0.4416], ["N", 0.6667, 0.3333, 0.4416], ["N", 0.8333, 0.6667, 0.4416], ["N", 0.8333, 0.1667, 0.4416], ["Ga", 0.0, 0.5, 0.3975], ["Ga", 0.1667, 0.8333, 0.3975], ["Ga", 0.0, 0.0, 0.3975], ["Ga", 0.1667, 0.3333, 0.3975], ["Ga", 0.3333, 0.6667, 0.3975], ["Ga", 0.3333, 0.1667, 0.3975], ["Ga", 0.5, 0.5, 0.3975], ["Ga", 0.6667, 0.8333, 0.3975], ["Ga", 0.5, 0.0, 0.3975], ["Ga", 0.6667, 0.3333, 0.3975], ["Ga", 0.8333, 0.6667, 0.3975], ["Ga", 0.8333, 0.1667, 0.3975], ["N", 0.1667, 0.6667, 0.3831], ["N", 0.3333, 1.0, 0.3831], ["N", 0.1667, 0.1667, 0.3831], ["N", 0.3333, 0.5, 0.3831], ["N", 0.5, 0.8333, 0.3831], ["N", 0.5, 0.3333, 0.3831], ["N", 0.6667, 0.6667, 0.3831], ["N", 0.8333, 1.0, 0.3831], ["N", 0.6667, 0.1667, 0.3831], ["N", 0.8333, 0.5, 0.3831], ["N", 0.0, 0.8333, 0.3831], ["N", 1.0, 0.3333, 0.3831], ["H", 0.3333, 1.0, 0.3602], ["H", 0.1667, 0.1667, 0.3602], ["H", 0.3333, 0.5, 0.3602], ["H", 0.5, 0.8333, 0.3602], ["H", 0.6667, 0.6667, 0.3602], ["H", 0.6667, 0.1667, 0.3602], ["H", 0.8333, 0.5, 0.3602], ["H", 0.0, 0.8333, 0.3602], ["H", 1.0, 0.3333, 0.3602], ["Ga", 0.001, 0.5013, 0.002], ["Ga", 0.1717, 0.8362, 0.0008], ["Ga", 0.0059, 0.006, 0.9996], ["Ga", 0.1713, 0.3432, 0.0015], ["Ga", 0.3417, 0.6742, 0.0005], ["Ga", 0.3359, 0.1703, 0.9998], ["Ga", 0.5003, 0.5012, 0.997], ["Ga", 0.6708, 0.8367, 0.9992], ["Ga", 0.5073, 0.0065, 1.0], ["Ga", 0.6689, 0.3406, 0.0012], ["Ga", 0.8391, 0.6737, 0.9991], ["Ga", 0.8375, 0.1701, 0.0016], ["N", 0.171, 0.669, 0.0143], ["N", 0.3379, 0.0039, 0.014], ["N", 0.1699, 0.1728, 0.0142], ["N", 0.3407, 0.5068, 0.0145], ["N", 0.507, 0.8395, 0.015], ["N", 0.5003, 0.3369, 0.014], ["N", 0.6679, 0.6674, 0.0128], ["N", 0.8376, 0.0023, 0.0141], ["N", 0.6718, 0.1742, 0.0147], ["N", 0.8363, 0.5073, 0.015], ["N", 0.005, 0.8392, 0.0142], ["N", 0.0026, 0.3371, 0.016], ["Ga", 0.1676, 0.667, 0.0585], ["Ga", 0.3342, 0.0006, 0.0582], ["Ga", 0.167, 0.1672, 0.0583], ["Ga", 0.3353, 0.5013, 0.0583], ["Ga", 0.5014, 0.8343, 0.0584], ["Ga", 0.4996, 0.3341, 0.0581], ["Ga", 0.6664, 0.6662, 0.0574], ["Ga", 0.8337, 0.9998, 0.0583], ["Ga", 0.6672, 0.1677, 0.0585], ["Ga", 0.8335, 0.5011, 0.0587], ["Ga", 0.0002, 0.834, 0.0582], ["Ga", 0.0004, 0.3338, 0.0592], ["N", 0.0, 0.5, 0.0728], ["N", 0.1667, 0.8333, 0.0728], ["N", 0.0, 0.0, 0.0728], ["N", 0.1667, 0.3333, 0.0728], ["N", 0.3333, 0.6667, 0.0728], ["N", 0.3333, 0.1667, 0.0728], ["N", 0.5, 0.5, 0.0728], ["N", 0.6667, 0.8333, 0.0728], ["N", 0.5, 0.0, 0.0728], ["N", 0.6667, 0.3333, 0.0728], ["N", 0.8333, 0.6667, 0.0728], ["N", 0.8333, 0.1667, 0.0728], ["Ga", 0.0, 0.5, 0.1169], ["Ga", 0.1667, 0.8333, 0.1169], ["Ga", 0.0, 0.0, 0.1169], ["Ga", 0.1667, 0.3333, 0.1169], ["Ga", 0.3333, 0.6667, 0.1169], ["Ga", 0.3333, 0.1667, 0.1169], ["Ga", 0.5, 0.5, 0.1169], ["Ga", 0.6667, 0.8333, 0.1169], ["Ga", 0.5, 0.0, 0.1169], ["Ga", 0.6667, 0.3333, 0.1169], ["Ga", 0.8333, 0.6667, 0.1169], ["Ga", 0.8333, 0.1667, 0.1169], ["N", 0.1667, 0.6667, 0.1313], ["N", 0.3333, 1.0, 0.1313], ["N", 0.1667, 0.1667, 0.1313], ["N", 0.3333, 0.5, 0.1313], ["N", 0.5, 0.8333, 0.1313], ["N", 0.5, 0.3333, 0.1313], ["N", 0.6667, 0.6667, 0.1313], ["N", 0.8333, 1.0, 0.1313], ["N", 0.6667, 0.1667, 0.1313], ["N", 0.8333, 0.5, 0.1313], ["N", 0.0, 0.8333, 0.1313], ["N", 1.0, 0.3333, 0.1313], ["Ga", 0.1667, 0.6667, 0.1753], ["Ga", 0.3333, 1.0, 0.1753], ["Ga", 0.1667, 0.1667, 0.1753], ["Ga", 0.3333, 0.5, 0.1753], ["Ga", 0.5, 0.8333, 0.1753], ["Ga", 0.5, 0.3333, 0.1753], ["Ga", 0.6667, 0.6667, 0.1753], ["Ga", 0.8333, 1.0, 0.1753], ["Ga", 0.6667, 0.1667, 0.1753], ["Ga", 0.8333, 0.5, 0.1753], ["Ga", 0.0, 0.8333, 0.1753], ["Ga", 1.0, 0.3333, 0.1753], ["N", 0.0, 0.5, 0.1897], ["N", 0.1667, 0.8333, 0.1897], ["N", 0.0, 0.0, 0.1897], ["N", 0.1667, 0.3333, 0.1897], ["N", 0.3333, 0.6667, 0.1897], ["N", 0.3333, 0.1667, 0.1897], ["N", 0.5, 0.5, 0.1897], ["N", 0.6667, 0.8333, 0.1897], ["N", 0.5, 0.0, 0.1897], ["N", 0.6667, 0.3333, 0.1897], ["N", 0.8333, 0.6667, 0.1897], ["N", 0.8333, 0.1667, 0.1897], ["Ga", 0.0, 0.5, 0.2337], ["Ga", 0.1667, 0.8333, 0.2337], ["Ga", 0.0, 0.0, 0.2337], ["Ga", 0.1667, 0.3333, 0.2337], ["Ga", 0.3333, 0.6667, 0.2337], ["Ga", 0.3333, 0.1667, 0.2337], ["Ga", 0.5, 0.5, 0.2337], ["Ga", 0.6667, 0.8333, 0.2337], ["Ga", 0.5, 0.0, 0.2337], ["Ga", 0.6667, 0.3333, 0.2337], ["Ga", 0.8333, 0.6667, 0.2337], ["Ga", 0.8333, 0.1667, 0.2337], ["N", 0.1667, 0.6667, 0.2481], ["N", 0.3333, 1.0, 0.2481], ["N", 0.1667, 0.1667, 0.2481], ["N", 0.3333, 0.5, 0.2481], ["N", 0.5, 0.8333, 0.2481], ["N", 0.5, 0.3333, 0.2481], ["N", 0.6667, 0.6667, 0.2481], ["N", 0.8333, 1.0, 0.2481], ["N", 0.6667, 0.1667, 0.2481], ["N", 0.8333, 0.5, 0.2481], ["N", 0.0, 0.8333, 0.2481], ["N", 1.0, 0.3333, 0.2481], ["H", 0.3333, 1.0, 0.2711], ["H", 0.1667, 0.1667, 0.2711], ["H", 0.3333, 0.5, 0.2711], ["H", 0.5, 0.8333, 0.2711], ["H", 0.6667, 0.6667, 0.2711], ["H", 0.6667, 0.1667, 0.2711], ["H", 0.8333, 0.5, 0.2711], ["H", 0.0, 0.8333, 0.2711], ["H", 1.0, 0.3333, 0.2711], ["O", 0.6595, 0.8319, 0.7257], ["O", 0.9676, 0.0516, 0.9007], ["Sc", 0.0053, 0.5462, 0.8313], ["O", 0.8507, 0.6893, 0.957], ["O", 0.0538, 0.8059, 0.7291], ["Sc", 0.4746, 0.0966, 0.8768], ["O", 0.4955, 0.4802, 0.9545], ["Sc", 0.7232, 0.3996, 0.8727], ["O", 0.4233, 0.2809, 0.7833], ["O", 0.566, 0.3953, 0.9013], ["O", 0.7211, 0.2827, 0.7745], ["O", 0.6536, 0.0776, 0.8482], ["O", 0.4631, 0.7751, 0.8502], ["O", 0.9896, 0.5255, 0.6737], ["Sc", 0.3642, 0.3287, 0.6968], ["O", 0.981, 0.4943, 0.9603], ["O", 0.8554, 0.1428, 0.6736], ["O", 0.9044, 0.4876, 0.7348], ["O", 0.5111, 0.9866, 0.7749], ["O", 0.8596, 0.3549, 0.8499], ["Sc", 0.5973, 0.7231, 0.8733], ["O", 0.848, 0.5016, 0.9118], ["Sc", 0.3902, 0.3041, 0.9247], ["O", 0.5578, 0.2733, 0.8462], ["O", 0.0635, 0.9511, 0.8427], ["O", 0.4371, 0.5159, 0.7242], ["Sc", 0.1812, 0.9905, 0.9343], ["O", 0.1001, 0.38, 0.7295], ["Sc", 0.9283, 0.9942, 0.8132], ["Sc", 0.1803, 0.8615, 0.8204], ["O", 0.2206, 0.9683, 0.7819], ["Zr", 0.032, 0.6561, 0.9318], ["O", 0.6919, 0.9279, 0.9001], ["O", 0.9437, 0.2817, 0.9072], ["O", 0.1709, 0.8363, 0.6712], ["Sc", 0.6109, 0.3823, 0.761], ["O", 0.8695, 0.1317, 0.7378], ["Zr", 0.6344, 0.6526, 0.7009], ["O", 0.181, 0.5234, 0.8398], ["O", 0.1052, 0.7278, 0.8579], ["O", 0.3206, 0.1583, 0.9581], ["Sc", 0.1246, 0.3238, 0.8181], ["Sc", 0.7704, 0.2321, 0.8149], ["O", 0.6546, 0.8021, 0.6692], ["O", 0.8611, 0.1881, 0.9602], ["Zr", 0.5224, 0.8604, 0.9325], ["Sc", 0.8137, 0.4959, 0.6953], ["O", 0.3351, 0.9968, 0.7226], ["Sc", 0.038, 0.2076, 0.9351], ["Sc", 0.6779, 0.6974, 0.8059], ["O", 0.5291, 0.0013, 0.6691], ["O", 0.4106, 0.9125, 0.9018], ["Sc", 0.3627, 0.622, 0.8174], ["Zr", 0.8218, 0.1235, 0.8793], ["Sc", 0.3111, 0.8745, 0.7595], ["Zr", 0.1531, 0.967, 0.701], ["O", 0.7472, 0.7048, 0.8996], ["Zr", 0.9103, 0.3272, 0.753], ["Zr", 0.8051, 0.3111, 0.9359], ["Sc", 0.2348, 0.1456, 0.769], ["Sc", 0.1549, 0.1541, 0.8719], ["Sc", 0.1662, 0.6739, 0.694], ["O", 0.0162, 0.6772, 0.7974], ["Sc", 0.0271, 0.1859, 0.701], ["O", 0.6215, 0.0661, 0.7229], ["O", 0.9724, 0.1602, 0.8464], ["O", 0.0187, 0.0098, 0.6764], ["O", 0.2798, 0.4688, 0.786], ["O", 0.1645, 0.8279, 0.9586], ["O", 0.2249, 0.3121, 0.9076], ["O", 0.1861, 0.1563, 0.7243], ["O", 0.19, 0.3148, 0.6746], ["O", 0.0193, 0.0162, 0.9566], ["Sc", 0.4743, 0.3733, 0.8241], ["O", 0.5082, 0.4895, 0.6715], ["O", 0.7802, 0.8219, 0.8438], ["O", 0.6575, 0.5172, 0.7942], ["O", 0.7961, 0.6479, 0.6739], ["O", 0.4407, 0.6663, 0.9038], ["O", 0.6839, 0.8426, 0.9572], ["O", 0.5096, 0.297, 0.7218], ["O", 0.5542, 0.7772, 0.7918], ["O", 0.3054, 0.7744, 0.8025], ["O", 0.7295, 0.5827, 0.7313], ["O", 0.2708, 0.2894, 0.8403], ["Zr", 0.2839, 0.5273, 0.7436], ["O", 0.6796, 0.2056, 0.8998], ["Sc", 0.2924, 0.7474, 0.8756], ["Sc", 0.6849, 0.5334, 0.9331], ["O", 0.2663, 0.6955, 0.7362], ["O", 0.6784, 0.3611, 0.9595], ["O", 0.765, 0.0474, 0.799], ["O", 0.8588, 0.8285, 0.7831], ["O", 0.1744, 0.3706, 0.9607], ["Sc", 0.6799, 0.9762, 0.6897], ["Sc", 0.9147, 0.6966, 0.7613], ["Sc", 0.279, 0.5297, 0.9292], ["O", 0.6745, 0.3145, 0.6741], ["O", 0.5346, 0.0046, 0.9597], ["O", 0.2976, 0.1116, 0.8969], ["O", 0.5153, 0.5748, 0.8372], ["O", 0.0849, 0.155, 0.7912], ["O", 0.3029, 0.6526, 0.6731], ["Sc", 0.8418, 0.872, 0.9291], ["O", 0.0236, 0.8248, 0.9089], ["O", 0.974, 0.3623, 0.7961], ["Zr", 0.9233, 0.7708, 0.8669], ["O", 0.8326, 0.5821, 0.85], ["Zr", 0.5149, 0.927, 0.8183], ["Zr", 0.5122, 0.1367, 0.6995], ["Zr", 0.6778, 0.9716, 0.7573], ["O", 0.369, 0.6901, 0.9591], ["O", 0.1714, 0.6202, 0.9107], ["O", 0.3703, 0.9621, 0.8435], ["O", 0.3445, 0.1494, 0.6736]]}, "structure_after_r2scan": {"lattice_angstrom": [[9.567, 5.524, 0.0], [-9.567, 5.524, 0.0], [0.0, 0.0, 44.445]], "sites_fractional": [["Ga", 0.9975, 0.5011, 0.6327], ["Ga", 0.166, 0.8316, 0.6292], ["Ga", 0.9997, 0.9986, 0.633], ["Ga", 0.1698, 0.3323, 0.6333], ["Ga", 0.3317, 0.6629, 0.6317], ["Ga", 0.3332, 0.1618, 0.6312], ["Ga", 0.4998, 0.4971, 0.6296], ["Ga", 0.6664, 0.8288, 0.6297], ["Ga", 0.5033, 0.9962, 0.6305], ["Ga", 0.6659, 0.3286, 0.6312], ["Ga", 0.8268, 0.6641, 0.6325], ["Ga", 0.8369, 0.1651, 0.6317], ["N", 0.1643, 0.6639, 0.6165], ["N", 0.3361, 0.9978, 0.6166], ["N", 0.1668, 0.1639, 0.6175], ["N", 0.3323, 0.497, 0.6169], ["N", 0.4988, 0.8288, 0.6165], ["N", 0.4992, 0.3287, 0.6168], ["N", 0.6644, 0.6631, 0.6155], ["N", 0.8349, 0.9976, 0.6168], ["N", 0.6704, 0.1649, 0.6167], ["N", 0.8309, 0.4987, 0.6175], ["N", 0.9961, 0.8306, 0.6178], ["N", 0.0029, 0.3354, 0.6187], ["Ga", 0.1663, 0.6658, 0.5729], ["Ga", 0.3342, 0.0002, 0.5727], ["Ga", 0.1665, 0.1664, 0.5735], ["Ga", 0.3327, 0.4995, 0.5731], ["Ga", 0.4995, 0.8325, 0.5729], ["Ga", 0.5, 0.3326, 0.5729], ["Ga", 0.6668, 0.6662, 0.5724], ["Ga", 0.8341, 1.0, 0.5731], ["Ga", 0.6676, 0.1667, 0.573], ["Ga", 0.8332, 0.5002, 0.5734], ["Ga", 0.9986, 0.8331, 0.5734], ["Ga", 0.001, 0.3342, 0.5739], ["N", 0.0, 0.5, 0.5584], ["N", 0.1667, 0.8333, 0.5584], ["N", 0.0, 0.0, 0.5584], ["N", 0.1667, 0.3333, 0.5584], ["N", 0.3333, 0.6667, 0.5584], ["N", 0.3333, 0.1667, 0.5584], ["N", 0.5, 0.5, 0.5584], ["N", 0.6667, 0.8333, 0.5584], ["N", 0.5, 0.0, 0.5584], ["N", 0.6667, 0.3333, 0.5584], ["N", 0.8333, 0.6667, 0.5584], ["N", 0.8333, 0.1667, 0.5584], ["Ga", 0.0, 0.5, 0.5144], ["Ga", 0.1667, 0.8333, 0.5144], ["Ga", 0.0, 0.0, 0.5144], ["Ga", 0.1667, 0.3333, 0.5144], ["Ga", 0.3333, 0.6667, 0.5144], ["Ga", 0.3333, 0.1667, 0.5144], ["Ga", 0.5, 0.5, 0.5144], ["Ga", 0.6667, 0.8333, 0.5144], ["Ga", 0.5, 0.0, 0.5144], ["Ga", 0.6667, 0.3333, 0.5144], ["Ga", 0.8333, 0.6667, 0.5144], ["Ga", 0.8333, 0.1667, 0.5144], ["N", 0.1667, 0.6667, 0.5], ["N", 0.3333, 1.0, 0.5], ["N", 0.1667, 0.1667, 0.5], ["N", 0.3333, 0.5, 0.5], ["N", 0.5, 0.8333, 0.5], ["N", 0.5, 0.3333, 0.5], ["N", 0.6667, 0.6667, 0.5], ["N", 0.8333, 1.0, 0.5], ["N", 0.6667, 0.1667, 0.5], ["N", 0.8333, 0.5, 0.5], ["N", 0.0, 0.8333, 0.5], ["N", 1.0, 0.3333, 0.5], ["Ga", 0.1667, 0.6667, 0.456], ["Ga", 0.3333, 1.0, 0.456], ["Ga", 0.1667, 0.1667, 0.456], ["Ga", 0.3333, 0.5, 0.456], ["Ga", 0.5, 0.8333, 0.456], ["Ga", 0.5, 0.3333, 0.456], ["Ga", 0.6667, 0.6667, 0.456], ["Ga", 0.8333, 1.0, 0.456], ["Ga", 0.6667, 0.1667, 0.456], ["Ga", 0.8333, 0.5, 0.456], ["Ga", 0.0, 0.8333, 0.456], ["Ga", 1.0, 0.3333, 0.456], ["N", 0.0, 0.5, 0.4416], ["N", 0.1667, 0.8333, 0.4416], ["N", 0.0, 0.0, 0.4416], ["N", 0.1667, 0.3333, 0.4416], ["N", 0.3333, 0.6667, 0.4416], ["N", 0.3333, 0.1667, 0.4416], ["N", 0.5, 0.5, 0.4416], ["N", 0.6667, 0.8333, 0.4416], ["N", 0.5, 0.0, 0.4416], ["N", 0.6667, 0.3333, 0.4416], ["N", 0.8333, 0.6667, 0.4416], ["N", 0.8333, 0.1667, 0.4416], ["Ga", 0.0, 0.5, 0.3975], ["Ga", 0.1667, 0.8333, 0.3975], ["Ga", 0.0, 0.0, 0.3975], ["Ga", 0.1667, 0.3333, 0.3975], ["Ga", 0.3333, 0.6667, 0.3975], ["Ga", 0.3333, 0.1667, 0.3975], ["Ga", 0.5, 0.5, 0.3975], ["Ga", 0.6667, 0.8333, 0.3975], ["Ga", 0.5, 0.0, 0.3975], ["Ga", 0.6667, 0.3333, 0.3975], ["Ga", 0.8333, 0.6667, 0.3975], ["Ga", 0.8333, 0.1667, 0.3975], ["N", 0.1667, 0.6667, 0.3831], ["N", 0.3333, 1.0, 0.3831], ["N", 0.1667, 0.1667, 0.3831], ["N", 0.3333, 0.5, 0.3831], ["N", 0.5, 0.8333, 0.3831], ["N", 0.5, 0.3333, 0.3831], ["N", 0.6667, 0.6667, 0.3831], ["N", 0.8333, 1.0, 0.3831], ["N", 0.6667, 0.1667, 0.3831], ["N", 0.8333, 0.5, 0.3831], ["N", 0.0, 0.8333, 0.3831], ["N", 1.0, 0.3333, 0.3831], ["H", 0.3333, 1.0, 0.3602], ["H", 0.1667, 0.1667, 0.3602], ["H", 0.3333, 0.5, 0.3602], ["H", 0.5, 0.8333, 0.3602], ["H", 0.6667, 0.6667, 0.3602], ["H", 0.6667, 0.1667, 0.3602], ["H", 0.8333, 0.5, 0.3602], ["H", 0.0, 0.8333, 0.3602], ["H", 1.0, 0.3333, 0.3602], ["Ga", 0.9966, 0.498, 0.0013], ["Ga", 0.1677, 0.8338, 0.0007], ["Ga", 0.0021, 0.0041, 0.9994], ["Ga", 0.1678, 0.341, 0.001], ["Ga", 0.3363, 0.6715, 0.0003], ["Ga", 0.332, 0.168, 0.9996], ["Ga", 0.4966, 0.4988, 0.9977], ["Ga", 0.6658, 0.8342, 0.9993], ["Ga", 0.5033, 0.0047, 0.0001], ["Ga", 0.6654, 0.3383, 0.001], ["Ga", 0.8351, 0.671, 0.9995], ["Ga", 0.8335, 0.1684, 0.0011], ["N", 0.1662, 0.6663, 0.0142], ["N", 0.3339, 0.0018, 0.014], ["N", 0.1665, 0.171, 0.0141], ["N", 0.3367, 0.505, 0.0144], ["N", 0.5023, 0.8371, 0.0148], ["N", 0.4968, 0.3342, 0.0142], ["N", 0.6647, 0.6659, 0.0131], ["N", 0.8338, 0.0005, 0.0139], ["N", 0.6684, 0.1721, 0.0147], ["N", 0.8332, 0.5048, 0.015], ["N", 0.0017, 0.8376, 0.0142], ["N", 0.9993, 0.3348, 0.0156], ["Ga", 0.1668, 0.6665, 0.0584], ["Ga", 0.3338, 0.0005, 0.0581], ["Ga", 0.1665, 0.1671, 0.0581], ["Ga", 0.3346, 0.5009, 0.0582], ["Ga", 0.5007, 0.8339, 0.0584], ["Ga", 0.4993, 0.3337, 0.0581], ["Ga", 0.666, 0.6661, 0.0576], ["Ga", 0.8334, 0.9997, 0.0581], ["Ga", 0.6669, 0.1674, 0.0585], ["Ga", 0.8332, 0.5009, 0.0586], ["Ga", 0.9998, 0.8338, 0.0582], ["Ga", 0.0, 0.3335, 0.059], ["N", 0.0, 0.5, 0.0728], ["N", 0.1667, 0.8333, 0.0728], ["N", 0.0, 0.0, 0.0728], ["N", 0.1667, 0.3333, 0.0728], ["N", 0.3333, 0.6667, 0.0728], ["N", 0.3333, 0.1667, 0.0728], ["N", 0.5, 0.5, 0.0728], ["N", 0.6667, 0.8333, 0.0728], ["N", 0.5, 0.0, 0.0728], ["N", 0.6667, 0.3333, 0.0728], ["N", 0.8333, 0.6667, 0.0728], ["N", 0.8333, 0.1667, 0.0728], ["Ga", 0.0, 0.5, 0.1169], ["Ga", 0.1667, 0.8333, 0.1169], ["Ga", 0.0, 0.0, 0.1169], ["Ga", 0.1667, 0.3333, 0.1169], ["Ga", 0.3333, 0.6667, 0.1169], ["Ga", 0.3333, 0.1667, 0.1169], ["Ga", 0.5, 0.5, 0.1169], ["Ga", 0.6667, 0.8333, 0.1169], ["Ga", 0.5, 0.0, 0.1169], ["Ga", 0.6667, 0.3333, 0.1169], ["Ga", 0.8333, 0.6667, 0.1169], ["Ga", 0.8333, 0.1667, 0.1169], ["N", 0.1667, 0.6667, 0.1313], ["N", 0.3333, 1.0, 0.1313], ["N", 0.1667, 0.1667, 0.1313], ["N", 0.3333, 0.5, 0.1313], ["N", 0.5, 0.8333, 0.1313], ["N", 0.5, 0.3333, 0.1313], ["N", 0.6667, 0.6667, 0.1313], ["N", 0.8333, 1.0, 0.1313], ["N", 0.6667, 0.1667, 0.1313], ["N", 0.8333, 0.5, 0.1313], ["N", 0.0, 0.8333, 0.1313], ["N", 1.0, 0.3333, 0.1313], ["Ga", 0.1667, 0.6667, 0.1753], ["Ga", 0.3333, 1.0, 0.1753], ["Ga", 0.1667, 0.1667, 0.1753], ["Ga", 0.3333, 0.5, 0.1753], ["Ga", 0.5, 0.8333, 0.1753], ["Ga", 0.5, 0.3333, 0.1753], ["Ga", 0.6667, 0.6667, 0.1753], ["Ga", 0.8333, 1.0, 0.1753], ["Ga", 0.6667, 0.1667, 0.1753], ["Ga", 0.8333, 0.5, 0.1753], ["Ga", 0.0, 0.8333, 0.1753], ["Ga", 1.0, 0.3333, 0.1753], ["N", 0.0, 0.5, 0.1897], ["N", 0.1667, 0.8333, 0.1897], ["N", 0.0, 0.0, 0.1897], ["N", 0.1667, 0.3333, 0.1897], ["N", 0.3333, 0.6667, 0.1897], ["N", 0.3333, 0.1667, 0.1897], ["N", 0.5, 0.5, 0.1897], ["N", 0.6667, 0.8333, 0.1897], ["N", 0.5, 0.0, 0.1897], ["N", 0.6667, 0.3333, 0.1897], ["N", 0.8333, 0.6667, 0.1897], ["N", 0.8333, 0.1667, 0.1897], ["Ga", 0.0, 0.5, 0.2337], ["Ga", 0.1667, 0.8333, 0.2337], ["Ga", 0.0, 0.0, 0.2337], ["Ga", 0.1667, 0.3333, 0.2337], ["Ga", 0.3333, 0.6667, 0.2337], ["Ga", 0.3333, 0.1667, 0.2337], ["Ga", 0.5, 0.5, 0.2337], ["Ga", 0.6667, 0.8333, 0.2337], ["Ga", 0.5, 0.0, 0.2337], ["Ga", 0.6667, 0.3333, 0.2337], ["Ga", 0.8333, 0.6667, 0.2337], ["Ga", 0.8333, 0.1667, 0.2337], ["N", 0.1667, 0.6667, 0.2481], ["N", 0.3333, 1.0, 0.2481], ["N", 0.1667, 0.1667, 0.2481], ["N", 0.3333, 0.5, 0.2481], ["N", 0.5, 0.8333, 0.2481], ["N", 0.5, 0.3333, 0.2481], ["N", 0.6667, 0.6667, 0.2481], ["N", 0.8333, 1.0, 0.2481], ["N", 0.6667, 0.1667, 0.2481], ["N", 0.8333, 0.5, 0.2481], ["N", 0.0, 0.8333, 0.2481], ["N", 1.0, 0.3333, 0.2481], ["H", 0.3333, 1.0, 0.2711], ["H", 0.1667, 0.1667, 0.2711], ["H", 0.3333, 0.5, 0.2711], ["H", 0.5, 0.8333, 0.2711], ["H", 0.6667, 0.6667, 0.2711], ["H", 0.6667, 0.1667, 0.2711], ["H", 0.8333, 0.5, 0.2711], ["H", 0.0, 0.8333, 0.2711], ["H", 1.0, 0.3333, 0.2711], ["O", 0.6044, 0.8058, 0.7255], ["O", 0.9507, 0.0458, 0.9002], ["Sc", 0.0045, 0.5508, 0.8263], ["O", 0.8428, 0.6834, 0.9574], ["O", 0.0369, 0.817, 0.7295], ["Sc", 0.4567, 0.103, 0.878], ["O", 0.4886, 0.4778, 0.9555], ["Sc", 0.7117, 0.4107, 0.8709], ["O", 0.4176, 0.2747, 0.7836], ["O", 0.5506, 0.3899, 0.9025], ["O", 0.6927, 0.2658, 0.7819], ["O", 0.6592, 0.0694, 0.845], ["O", 0.4501, 0.7805, 0.8507], ["O", 0.9871, 0.5292, 0.6745], ["Sc", 0.354, 0.3286, 0.6971], ["O", 0.9732, 0.4888, 0.9597], ["O", 0.8539, 0.1454, 0.6727], ["O", 0.8332, 0.4247, 0.7356], ["O", 0.5154, 0.9534, 0.7719], ["O", 0.8532, 0.3816, 0.8483], ["Sc", 0.5831, 0.727, 0.8746], ["O", 0.8329, 0.4978, 0.9113], ["Sc", 0.3748, 0.3056, 0.9257], ["O", 0.5398, 0.274, 0.848], ["O", 0.0556, 0.9565, 0.8419], ["O", 0.4032, 0.5033, 0.7236], ["Sc", 0.1735, 0.9868, 0.9342], ["O", 0.0548, 0.3422, 0.7319], ["Sc", 0.9245, 0.007, 0.8133], ["Sc", 0.1684, 0.8675, 0.8192], ["O", 0.2274, 0.9671, 0.7802], ["Zr", 0.0142, 0.6521, 0.9323], ["O", 0.6723, 0.9233, 0.9012], ["O", 0.931, 0.2766, 0.9065], ["O", 0.1689, 0.8378, 0.6709], ["Sc", 0.613, 0.376, 0.7614], ["O", 0.8445, 0.0672, 0.7309], ["Zr", 0.6178, 0.6509, 0.7001], ["O", 0.1749, 0.5278, 0.8387], ["O", 0.0896, 0.7269, 0.8556], ["O", 0.3116, 0.1553, 0.9581], ["Sc", 0.1172, 0.3289, 0.816], ["Sc", 0.7828, 0.2374, 0.8161], ["O", 0.6672, 0.8187, 0.6711], ["O", 0.8499, 0.1852, 0.9596], ["Zr", 0.5025, 0.8574, 0.9326], ["Sc", 0.8041, 0.4933, 0.6954], ["O", 0.3363, 0.9874, 0.7215], ["Sc", 0.0252, 0.2039, 0.9346], ["Sc", 0.6819, 0.6872, 0.8132], ["O", 0.5338, 0.0079, 0.6717], ["O", 0.39, 0.9102, 0.9019], ["Sc", 0.3628, 0.6235, 0.8181], ["Zr", 0.8061, 0.1125, 0.8795], ["Sc", 0.3113, 0.864, 0.7582], ["Zr", 0.1533, 0.9699, 0.7006], ["O", 0.7331, 0.7045, 0.9013], ["Zr", 0.8471, 0.2617, 0.7512], ["Zr", 0.7914, 0.3058, 0.9344], ["Sc", 0.2339, 0.1423, 0.7681], ["Sc", 0.1454, 0.1594, 0.8713], ["Sc", 0.1708, 0.6771, 0.6922], ["O", 0.9982, 0.6919, 0.7962], ["Sc", 0.0157, 0.174, 0.7005], ["O", 0.6563, 0.1297, 0.725], ["O", 0.9608, 0.1673, 0.8456], ["O", 0.0204, 0.0082, 0.6751], ["O", 0.2756, 0.4703, 0.7863], ["O", 0.154, 0.8239, 0.9587], ["O", 0.2086, 0.3099, 0.9069], ["O", 0.1847, 0.1556, 0.7239], ["O", 0.1819, 0.3145, 0.6746], ["O", 0.0099, 0.0135, 0.9564], ["Sc", 0.4606, 0.3706, 0.8233], ["O", 0.497, 0.4911, 0.6712], ["O", 0.7772, 0.8394, 0.8468], ["O", 0.6452, 0.5166, 0.793], ["O", 0.785, 0.6441, 0.6734], ["O", 0.42, 0.6641, 0.9037], ["O", 0.6688, 0.8385, 0.9574], ["O", 0.5016, 0.3012, 0.7226], ["O", 0.5642, 0.7769, 0.7984], ["O", 0.2958, 0.7721, 0.8025], ["O", 0.7249, 0.5967, 0.7307], ["O", 0.2602, 0.2923, 0.8401], ["Zr", 0.2424, 0.4991, 0.7435], ["O", 0.6674, 0.1999, 0.898], ["Sc", 0.2741, 0.7445, 0.8747], ["Sc", 0.6726, 0.5302, 0.9333], ["O", 0.2308, 0.6721, 0.7365], ["O", 0.6703, 0.3568, 0.9595], ["O", 0.7987, 0.0837, 0.7904], ["O", 0.825, 0.8391, 0.7817], ["O", 0.168, 0.3655, 0.9601], ["Sc", 0.6882, 0.9899, 0.6947], ["Sc", 0.8948, 0.7123, 0.7604], ["Sc", 0.2562, 0.5281, 0.9283], ["O", 0.6659, 0.3201, 0.673], ["O", 0.5225, 0.0056, 0.9595], ["O", 0.2837, 0.1127, 0.8969], ["O", 0.5073, 0.5736, 0.8402], ["O", 0.0857, 0.1539, 0.7913], ["O", 0.3063, 0.654, 0.6721], ["Sc", 0.8275, 0.8707, 0.9298], ["O", 0.0139, 0.8236, 0.9093], ["O", 0.9688, 0.3675, 0.7941], ["Zr", 0.9159, 0.7803, 0.8675], ["O", 0.7999, 0.5987, 0.8484], ["Zr", 0.4953, 0.9298, 0.8179], ["Zr", 0.5146, 0.1465, 0.7004], ["Zr", 0.6826, 0.9178, 0.7627], ["O", 0.3518, 0.6866, 0.9588], ["O", 0.1529, 0.6194, 0.9097], ["O", 0.3602, 0.9706, 0.8428], ["O", 0.3415, 0.1516, 0.6736]]}, "definitions": "The barrier for holes is the channel's valence edge less the insulator's, and that for electrons is the insulator's conduction edge less the channel's. By our own rule, the glass's valence edge passes over one filled level for every 20 anions, which in oxides usually puts it 0.2 to 0.7 eV under the highest, and with nitrogen can put it further. Its conduction edge passes over up to as many empty levels that are spread over fewer than ten atoms.", "run_times": ["r²SCAN and HSE06 on the channel's crystal (4 atoms): 11 s on 16 vCPUs (Intel Xeon).", "melt, quench and vibrations of the glass with PET-MAD, 6 runs (106 atoms): 1,448 to 1,593 s each on 4 vCPUs (AMD EPYC, Intel Xeon).", "r²SCAN relaxation of the glass in the DFT code, 6 runs (106 atoms): 140 to 406 s each on 16 vCPUs (AMD EPYC, Intel Xeon).", "levels of the glass in the DFT code, once with HSE06 and twice with dielectric-dependent PBE0, 6 runs (106 atoms): 230 to 471 s each on 16 vCPUs (AMD EPYC, Intel Xeon).", "melt and quench of the insulator on the channel with PET-MAD, 10 runs (283 atoms): 619 to 1,428 s each on 16 vCPUs (AMD EPYC, Intel Xeon).", "r²SCAN relaxation of the stack in the DFT code, 10 runs (373 atoms): 286 to 823 s each on 16 vCPUs (AMD EPYC, Intel Xeon)."]}